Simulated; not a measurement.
{"material": "amorphous B₀.₆Ta₀.₄O₁.₉ on monolayer MoSe₂", "family": "amorphous insulators on monolayer channels", "design": {"channel": "MoSe2", "host": "B", "guest": "Ta", "share": 0.4, "nitrogen": 0}, "what": "one periodic stack of amorphous B₀.₆Ta₀.₄O₁.₉ and monolayer MoSe₂, with two interfaces", "formula": "Mo12Ta18B28H8O91Se24", "method": "A stack is periodic, with one perfect trigonal prismatic sheet of 12 formula units between the two faces of a film of the insulator. The film was melted and quenched alone by the learned potential PET-MAD, with every mass set to 25 u, and four hydrogens on each face, which extra anions balance (two H₂O in an oxide). Restraints kept it within 21 Å, the anions apart, and each hydrogen on an anion near its face. That potential, with D3's dispersion, laid the sheet on the film and set the stack's height. Then r²SCAN+rVV10 relaxed its atoms for up to about eight steps at Γ, and r²SCAN at one other k-point lined up the sheet and the film's middle by the potentials at their atoms. The insulator's edges are medians over 6 cells of the glass alone, which PET-MAD quenched and r²SCAN relaxed. They are from PBE0 with 1/ε∞ of exact exchange, in one snapshot of PET-MAD's zero-point and 300 K vibrations. The sheet is cut from the 2H crystal, as r²SCAN+rVV10 relaxes that. Its edges are the free sheet's in HSE06, each moved as spin–orbit coupling moves r²SCAN's. The code is our DFT code, but for the crystal, the spin–orbit shifts and the glass's ε∞, which are VASP's.", "check_against_measurements": {"summary": "This method failed its check, against 20 barriers for holes by photoemission on MoS₂ and WS₂ of one or more layers. A change of insulator was 1.31 eV off (root mean square), where 0.5 was allowed and predicting no change gives 1.28. The values were 1.0 eV off, and the worst, one each of TiO₂ and ZnO, 2.5 eV. Three changes of channel on silica were 0.95 eV off, against 0.57. Six conduction edges by internal photoemission were from 0.4 eV too low to 1.4 eV too high. These figures are from before hydrogen was tethered to the anions in the melt. The channel's gap, which the barrier for electrons subtracts, is unchecked, as are the density, the permittivity and the bonds.", "properties": {}}, "caveats": ["The barriers rest on the dipoles of the film's faces, which the potential and the assumed amount of hydrogen set, and the standard errors leave that out. The potential feels no long-range field, and nothing keeps a film unpolarised. So a stack's barriers are for the film's middle, between faces whose own can differ by 2 eV. An insulator that is grown on a sheet may meet it quite differently, and its screening of the sheet's gap isn't included.", "A stack has a gap if r²SCAN gives it over 0.3 eV at its one k-point. The others are averaged in, and the mean is unsound if they are the majority.", "By our own rule, a cell is partly crystallised if its cations' strongest Bragg peak is over half a perfect crystal's. Glassy ones have 0.15 to 0.4 of it, and some lie between.", "The hybrid's gaps of these glasses can miss those of real films by about 2 eV either way. Silica's is 9.9 eV against a measured 8.9 (Afanas'ev and Stesmans, 2000).", "The quick quench leaves defects in some films, such as molecules of water, or silicon with under four anions."], "this_stack": {"electron_barrier_ev": 1.013, "hole_barrier_ev": 3.956, "r2scan_gap_at_one_k_point_ev": 1.952}, "mean_of_all_stacks": {"electron_barrier_ev": 1.151, "hole_barrier_ev": 3.82, "percent_with_a_gap": 100.0}, "partly_crystallised": false, "strongest_bragg_peak_of_the_cations": 0.153, "closest_pair_across_without_hydrogen": {"atoms": "Se–O", "angstrom": 3.13}, "hydrogens_on_no_anion": 0, "quench_ps": 15.0, "structure_from_learned_potential": {"lattice_angstrom": [[11.46, 0.0, 0.0], [-5.73, 9.924, 0.0], [0.0, 0.0, 25.724]], "sites_fractional": [["Mo", 0.1744, 0.6667, 0.0636], ["Se", 0.8422, 0.3346, 0.9986], ["Se", 0.8402, 0.3336, 0.1271], ["Mo", 0.3406, 0.999, 0.063], ["Se", 0.0083, 0.667, 0.9989], ["Se", 0.0072, 0.6671, 0.1277], ["Mo", 0.175, 0.166, 0.0641], ["Se", 0.8413, 0.8331, 0.9986], ["Se", 0.8421, 0.834, 0.1274], ["Mo", 0.3413, 0.5001, 0.0646], ["Se", 0.0087, 0.1671, 0.9995], ["Se", 0.0065, 0.1654, 0.1278], ["Mo", 0.5069, 0.8328, 0.0629], ["Se", 0.1754, 0.5, 0.9996], ["Se", 0.1732, 0.4997, 0.1285], ["Mo", 0.5084, 0.3335, 0.064], ["Se", 0.175, 0.0006, 0.9991], ["Se", 0.175, 0.9991, 0.1278], ["Mo", 0.6748, 0.6673, 0.0633], ["Se", 0.342, 0.3342, 0.0012], ["Se", 0.3413, 0.3325, 0.129], ["Mo", 0.8406, 0.999, 0.063], ["Se", 0.5064, 0.665, 0.9991], ["Se", 0.509, 0.6683, 0.128], ["Mo", 0.6736, 0.1671, 0.0626], ["Se", 0.3401, 0.8321, 0.9986], ["Se", 0.341, 0.8333, 0.1275], ["Mo", 0.8409, 0.501, 0.0632], ["Se", 0.507, 0.1672, 0.9988], ["Se", 0.5063, 0.1646, 0.1271], ["Mo", 0.0083, 0.8336, 0.0632], ["Se", 0.674, 0.5001, 0.9991], ["Se", 0.6751, 0.5014, 0.1276], ["Mo", 0.0081, 0.3336, 0.0636], ["Se", 0.674, 0.9996, 0.9984], ["Se", 0.6735, 0.0011, 0.1262], ["O", 0.9094, 0.7087, 0.4002], ["O", 0.7829, 0.5491, 0.4921], ["B", 0.3627, 0.4008, 0.6181], ["O", 0.3588, 0.4941, 0.5037], ["O", 0.0416, 0.009, 0.886], ["O", 0.6037, 0.9843, 0.6577], ["O", 0.0521, 0.5939, 0.3379], ["O", 0.5925, 0.1393, 0.716], ["B", 0.2237, 0.1468, 0.3948], ["Ta", 0.4696, 0.991, 0.3137], ["O", 0.0842, 0.4147, 0.3119], ["O", 0.6721, 0.8287, 0.6398], ["B", 0.8046, 0.1094, 0.5703], ["O", 0.0223, 0.195, 0.354], ["O", 0.2337, 0.1325, 0.707], ["O", 0.0244, 0.8339, 0.496], ["B", 0.462, 0.8175, 0.5539], ["B", 0.1184, 0.5461, 0.7113], ["Ta", 0.237, 0.1212, 0.7801], ["O", 0.9358, 0.862, 0.5888], ["O", 0.2499, 0.9832, 0.8155], ["O", 0.9964, 0.429, 0.7149], ["B", 0.4926, 0.2857, 0.8749], ["Ta", 0.6448, 0.6485, 0.6426], ["O", 0.6383, 0.2525, 0.238], ["O", 0.959, 0.7859, 0.7373], ["O", 0.441, 0.9558, 0.8067], ["O", 0.2436, 0.8157, 0.5861], ["O", 0.3287, 0.017, 0.291], ["O", 0.8547, 0.167, 0.7181], ["Ta", 0.798, 0.0066, 0.6835], ["B", 0.9512, 0.8719, 0.276], ["B", 0.2193, 0.2049, 0.6683], ["B", 0.5126, 0.2777, 0.5039], ["O", 0.7713, 0.7859, 0.5004], ["B", 0.974, 0.9115, 0.7363], ["O", 0.8059, 0.2279, 0.5666], ["B", 0.5464, 0.0616, 0.6723], ["O", 0.0882, 0.4655, 0.8678], ["O", 0.4133, 0.8863, 0.3732], ["B", 0.3108, 0.9075, 0.8261], ["O", 0.9212, 0.9482, 0.6965], ["B", 0.232, 0.9989, 0.3277], ["B", 0.2751, 0.2935, 0.869], ["O", 0.7794, 0.5744, 0.3277], ["O", 0.8583, 0.0811, 0.6136], ["O", 0.9528, 0.9552, 0.4192], ["O", 0.9787, 0.4349, 0.6], ["Ta", 0.1736, 0.6077, 0.8269], ["O", 0.9009, 0.7424, 0.2584], ["O", 0.7934, 0.4692, 0.7363], ["O", 0.7418, 0.9151, 0.2363], ["O", 0.4479, 0.3509, 0.4974], ["O", 0.7693, 0.009, 0.4218], ["Ta", 0.5469, 0.1472, 0.7957], ["O", 0.6906, 0.6214, 0.7047], ["B", 0.4571, 0.6253, 0.8198], ["B", 0.715, 0.4465, 0.4576], ["O", 0.5221, 0.1845, 0.8665], ["O", 0.419, 0.488, 0.3529], ["Ta", 0.227, 0.7116, 0.3681], ["B", 0.9962, 0.4605, 0.3213], ["O", 0.4381, 0.2147, 0.7734], ["O", 0.9981, 0.6074, 0.8059], ["B", 0.6826, 0.9608, 0.2706], ["B", 0.538, 0.8315, 0.6486], ["B", 0.8561, 0.3258, 0.6047], ["B", 0.5594, 0.785, 0.7389], ["O", 0.2388, 0.7922, 0.8529], ["O", 0.4803, 0.7555, 0.6951], ["O", 0.4336, 0.7236, 0.516], ["O", 0.5876, 0.1709, 0.3321], ["O", 0.2882, 0.3397, 0.2924], ["B", 0.817, 0.5928, 0.3797], ["O", 0.5187, 0.3733, 0.3056], ["B", 0.8212, 0.6154, 0.2757], ["O", 0.0102, 0.083, 0.5147], ["O", 0.9031, 0.9024, 0.319], ["Ta", 0.2158, 0.386, 0.3513], ["O", 0.7384, 0.612, 0.5927], ["Ta", 0.84, 0.9622, 0.4796], ["O", 0.0552, 0.9689, 0.2474], ["O", 0.3505, 0.6308, 0.8384], ["B", 0.3375, 0.5919, 0.524], ["B", 0.3735, 0.3927, 0.5237], ["Ta", 0.1251, 0.621, 0.5939], ["O", 0.7579, 0.0199, 0.5303], ["O", 0.3132, 0.3376, 0.6644], ["O", 0.7749, 0.3043, 0.6478], ["O", 0.4588, 0.781, 0.6046], ["O", 0.4458, 0.0571, 0.6419], ["O", 0.5965, 0.4136, 0.8679], ["O", 0.9588, 0.7939, 0.8487], ["O", 0.2141, 0.339, 0.9005], ["O", 0.6265, 0.3196, 0.4744], ["O", 0.4914, 0.5387, 0.8449], ["O", 0.155, 0.8767, 0.3504], ["O", 0.229, 0.1111, 0.3434], ["O", 0.2363, 0.2613, 0.8169], ["Ta", 0.8625, 0.6251, 0.7764], ["Ta", 0.0656, 0.0337, 0.5754], ["O", 0.2095, 0.0524, 0.4317], ["O", 0.2329, 0.268, 0.4037], ["O", 0.7405, 0.4706, 0.4053], ["O", 0.221, 0.0297, 0.5643], ["O", 0.1563, 0.6208, 0.6664], ["Ta", 0.3751, 0.0034, 0.5742], ["Ta", 0.8686, 0.6987, 0.5368], ["O", 0.0448, 0.0038, 0.7741], ["O", 0.7674, 0.5048, 0.2456], ["B", 0.6, 0.5213, 0.8428], ["O", 0.8581, 0.3845, 0.3165], ["O", 0.2227, 0.5638, 0.5512], ["Ta", 0.0752, 0.8618, 0.4258], ["O", 0.3014, 0.7695, 0.2951], ["O", 0.197, 0.5873, 0.754], ["O", 0.5602, 0.9508, 0.2603], ["O", 0.4822, 0.9424, 0.5407], ["Ta", 0.8837, 0.0271, 0.3622], ["O", 0.6812, 0.9024, 0.74], ["O", 0.3645, 0.2552, 0.8873], ["O", 0.7438, 0.0153, 0.3165], ["O", 0.4698, 0.1696, 0.536], ["O", 0.8123, 0.8788, 0.8521], ["B", 0.9377, 0.8989, 0.8622], ["O", 0.249, 0.5651, 0.3833], ["O", 0.1677, 0.7584, 0.4303], ["O", 0.5288, 0.696, 0.7781], ["O", 0.1152, 0.1459, 0.6344], ["O", 0.735, 0.2509, 0.7924], ["O", 0.4671, 0.5298, 0.6202], ["O", 0.9885, 0.6487, 0.5663], ["Ta", 0.6785, 0.3544, 0.3003], ["O", 0.3176, 0.3358, 0.5719], ["Ta", 0.8109, 0.3123, 0.7204], ["B", 0.4191, 0.4031, 0.3156], ["O", 0.7158, 0.6021, 0.8167], ["H", 0.2403, 0.744, 0.2662], ["H", 0.6877, 0.8771, 0.2057], ["H", 0.6722, 0.3094, 0.2078], ["H", 0.0896, 0.0588, 0.2608], ["H", 0.0504, 0.8137, 0.8546], ["H", 0.0211, 0.0755, 0.8991], ["H", 0.8036, 0.9576, 0.8527], ["H", 0.1615, 0.3788, 0.8851]]}, "structure_after_r2scan": {"lattice_angstrom": [[11.46, 0.0, 0.0], [-5.73, 9.924, 0.0], [0.0, 0.0, 25.724]], "sites_fractional": [["Mo", 0.2116, 0.7404, 0.0617], ["Se", 0.8782, 0.4075, 0.9972], ["Se", 0.8783, 0.4073, 0.1267], ["Mo", 0.3779, 0.0739, 0.0618], ["Se", 0.0449, 0.7404, 0.9971], ["Se", 0.0453, 0.7409, 0.1265], ["Mo", 0.2122, 0.2408, 0.062], ["Se", 0.8783, 0.9073, 0.9973], ["Se", 0.8796, 0.9073, 0.1263], ["Mo", 0.3773, 0.5734, 0.0621], ["Se", 0.0439, 0.2395, 0.9977], ["Se", 0.0449, 0.2404, 0.1266], ["Mo", 0.5448, 0.9081, 0.0618], ["Se", 0.2114, 0.5734, 0.9971], ["Se", 0.2107, 0.5738, 0.1267], ["Mo", 0.5458, 0.4092, 0.0623], ["Se", 0.2122, 0.0746, 0.9971], ["Se", 0.2117, 0.0739, 0.1266], ["Mo", 0.7122, 0.7407, 0.0618], ["Se", 0.3796, 0.4085, 0.9979], ["Se", 0.3782, 0.4073, 0.127], ["Mo", 0.8776, 0.0733, 0.0622], ["Se", 0.5444, 0.7404, 0.9975], ["Se", 0.5446, 0.7407, 0.1259], ["Mo", 0.7122, 0.2409, 0.0619], ["Se", 0.378, 0.9074, 0.997], ["Se", 0.3779, 0.9074, 0.1265], ["Mo", 0.8782, 0.574, 0.062], ["Se", 0.5453, 0.2418, 0.9976], ["Se", 0.5448, 0.2413, 0.126], ["Mo", 0.0457, 0.9077, 0.0617], ["Se", 0.712, 0.5745, 0.9971], ["Se", 0.7126, 0.5752, 0.127], ["Mo", 0.0446, 0.4072, 0.0619], ["Se", 0.7117, 0.0741, 0.9972], ["Se", 0.7113, 0.0738, 0.1268], ["O", 0.8881, 0.6516, 0.4081], ["O", 0.7741, 0.4916, 0.4981], ["B", 0.3909, 0.4459, 0.6277], ["O", 0.3943, 0.523, 0.5053], ["O", 0.0577, 0.0201, 0.875], ["O", 0.6091, 0.9974, 0.6522], ["O", 0.0346, 0.5413, 0.3481], ["O", 0.5897, 0.154, 0.7072], ["B", 0.2049, 0.0949, 0.406], ["Ta", 0.4488, 0.9375, 0.3225], ["O", 0.0662, 0.362, 0.3229], ["O", 0.6617, 0.8293, 0.6403], ["B", 0.7923, 0.0808, 0.5657], ["O", 0.0082, 0.1397, 0.3601], ["O", 0.2361, 0.1581, 0.6971], ["O", 0.997, 0.779, 0.5037], ["B", 0.4525, 0.829, 0.5514], ["B", 0.1181, 0.5294, 0.7058], ["Ta", 0.2391, 0.1448, 0.77], ["O", 0.8665, 0.8018, 0.5994], ["O", 0.252, 0.0004, 0.7997], ["O", 0.9904, 0.4228, 0.7095], ["B", 0.4927, 0.2978, 0.8697], ["Ta", 0.6903, 0.6734, 0.6394], ["O", 0.6213, 0.1931, 0.2473], ["O", 0.9899, 0.818, 0.7291], ["O", 0.4399, 0.968, 0.7939], ["O", 0.2236, 0.7885, 0.5771], ["O", 0.3093, 0.9664, 0.3006], ["O", 0.8442, 0.1695, 0.7126], ["Ta", 0.7874, 0.008, 0.6823], ["B", 0.9344, 0.815, 0.282], ["B", 0.2162, 0.2356, 0.6606], ["B", 0.4786, 0.2536, 0.5078], ["O", 0.7413, 0.7294, 0.5044], ["B", 0.9904, 0.9356, 0.7259], ["O", 0.7894, 0.1967, 0.5626], ["B", 0.5403, 0.0639, 0.6673], ["O", 0.0805, 0.4811, 0.86], ["O", 0.3941, 0.8338, 0.3824], ["B", 0.3082, 0.9201, 0.8113], ["O", 0.9355, 0.9648, 0.6818], ["B", 0.2146, 0.9507, 0.3374], ["B", 0.278, 0.3102, 0.8627], ["O", 0.7605, 0.5184, 0.3344], ["O", 0.8586, 0.0623, 0.6086], ["O", 0.9343, 0.9016, 0.4258], ["O", 0.9798, 0.4033, 0.5881], ["Ta", 0.172, 0.6162, 0.8175], ["O", 0.8812, 0.6848, 0.2647], ["O", 0.797, 0.482, 0.7248], ["O", 0.7173, 0.8651, 0.2379], ["O", 0.4496, 0.3543, 0.4993], ["O", 0.7507, 0.9525, 0.4252], ["Ta", 0.5408, 0.1617, 0.7888], ["O", 0.7466, 0.6657, 0.7037], ["B", 0.4543, 0.63, 0.815], ["B", 0.6922, 0.3908, 0.4644], ["O", 0.5161, 0.1924, 0.8595], ["O", 0.3999, 0.4326, 0.3609], ["Ta", 0.21, 0.6582, 0.378], ["B", 0.9778, 0.4079, 0.3313], ["O", 0.4412, 0.2381, 0.7647], ["O", 0.0037, 0.6214, 0.7883], ["B", 0.6643, 0.9116, 0.2741], ["B", 0.5334, 0.8323, 0.645], ["B", 0.8512, 0.3059, 0.5962], ["B", 0.5484, 0.7886, 0.7348], ["O", 0.2338, 0.8055, 0.8378], ["O", 0.4692, 0.7763, 0.6933], ["O", 0.4236, 0.7408, 0.5112], ["O", 0.5693, 0.1167, 0.3416], ["O", 0.2672, 0.2823, 0.3016], ["B", 0.7963, 0.5366, 0.3865], ["O", 0.4982, 0.3158, 0.314], ["B", 0.7987, 0.5584, 0.2816], ["O", 0.983, 0.0164, 0.5265], ["O", 0.8846, 0.8459, 0.3247], ["Ta", 0.1975, 0.331, 0.3605], ["O", 0.6963, 0.5509, 0.5919], ["Ta", 0.8205, 0.9068, 0.4839], ["O", 0.0416, 0.9103, 0.2543], ["O", 0.3483, 0.6375, 0.8334], ["B", 0.3468, 0.6051, 0.5203], ["B", 0.4045, 0.4221, 0.5285], ["Ta", 0.1165, 0.5946, 0.5893], ["O", 0.7393, 0.9817, 0.5296], ["O", 0.2989, 0.372, 0.6654], ["O", 0.776, 0.3078, 0.6378], ["O", 0.4567, 0.7851, 0.6005], ["O", 0.4216, 0.0324, 0.6427], ["O", 0.6002, 0.4239, 0.8623], ["O", 0.964, 0.8062, 0.8352], ["O", 0.217, 0.3553, 0.8944], ["O", 0.5917, 0.2697, 0.4828], ["O", 0.4989, 0.5527, 0.8405], ["O", 0.1315, 0.828, 0.3592], ["O", 0.2175, 0.0646, 0.3548], ["O", 0.2426, 0.2825, 0.8098], ["Ta", 0.8673, 0.6477, 0.7634], ["Ta", 0.0096, 0.9955, 0.5965], ["O", 0.1882, 0.9978, 0.4421], ["O", 0.211, 0.2152, 0.4151], ["O", 0.7159, 0.4139, 0.412], ["O", 0.1591, 0.9752, 0.5936], ["O", 0.1629, 0.5949, 0.6587], ["Ta", 0.3337, 0.9819, 0.5777], ["Ta", 0.8394, 0.6428, 0.5414], ["O", 0.0435, 0.0314, 0.7636], ["O", 0.7403, 0.4467, 0.2522], ["B", 0.6061, 0.5321, 0.8366], ["O", 0.8405, 0.3326, 0.3248], ["O", 0.2237, 0.5549, 0.5441], ["Ta", 0.0538, 0.8072, 0.4335], ["O", 0.2797, 0.7158, 0.3046], ["O", 0.198, 0.5721, 0.7478], ["O", 0.5383, 0.897, 0.2692], ["O", 0.4655, 0.9533, 0.5436], ["Ta", 0.8652, 0.9735, 0.3658], ["O", 0.6774, 0.9027, 0.7378], ["O", 0.3659, 0.2709, 0.8814], ["O", 0.7363, 0.9715, 0.3181], ["O", 0.3993, 0.144, 0.5385], ["O", 0.8198, 0.889, 0.8501], ["B", 0.9472, 0.9105, 0.8544], ["O", 0.2332, 0.5135, 0.3937], ["O", 0.1466, 0.7049, 0.4395], ["O", 0.5178, 0.692, 0.7703], ["O", 0.1206, 0.1766, 0.624], ["O", 0.7281, 0.2647, 0.7839], ["O", 0.4992, 0.5653, 0.6413], ["O", 0.9623, 0.6157, 0.5813], ["Ta", 0.6593, 0.2992, 0.308], ["O", 0.3746, 0.3899, 0.5798], ["Ta", 0.802, 0.3219, 0.7119], ["B", 0.3993, 0.346, 0.3239], ["O", 0.7204, 0.6071, 0.8079], ["H", 0.2179, 0.6906, 0.2759], ["H", 0.6563, 0.8202, 0.2092], ["H", 0.6428, 0.2421, 0.2148], ["H", 0.0735, 0.0022, 0.2648], ["H", 0.0544, 0.8208, 0.84], ["H", 0.0391, 0.079, 0.8957], ["H", 0.8052, 0.9607, 0.861], ["H", 0.1612, 0.3904, 0.8794]]}, "definitions": "The barrier for holes is the channel's valence edge less the insulator's, and that for electrons is the insulator's conduction edge less the channel's. By our own rule, the glass's valence edge passes over one filled level for every 20 anions, which in oxides usually puts it 0.2 to 0.7 eV under the highest, and with nitrogen can put it further. Its conduction edge passes over up to as many empty levels that are spread over fewer than ten atoms.", "run_times": ["r²SCAN and HSE06 on the channel in our DFT code, 2 runs (3 to 12 atoms): 10 to 58 s each on 16 vCPUs (AMD EPYC).", "melt, quench and vibrations of the glass with PET-MAD, 6 runs (116 atoms): 1,143 to 2,749 s each on 4 vCPUs (AMD EPYC, Intel Xeon).", "r²SCAN relaxation of the glass in our DFT code, 6 runs (116 atoms): 215 to 746 s each on 16 vCPUs (AMD EPYC, Intel Xeon).", "levels of the glass in our DFT code, once with HSE06 and twice with dielectric-dependent PBE0, 6 runs (116 atoms): 225 to 488 s each on 16 vCPUs (AMD EPYC, Intel Xeon).", "melt and quench of the film with PET-MAD, 16 runs (145 atoms): 2,550 to 3,404 s each on 4 vCPUs (AMD EPYC).", "relaxation of the sheet on the film with PET-MAD and D3, 16 runs (181 atoms): 403 to 692 s each on 4 vCPUs (AMD EPYC).", "r²SCAN+rVV10 relaxation of the stack in our DFT code, 16 runs (181 atoms): 81 to 337 s each on 16 vCPUs (AMD EPYC, Intel Xeon)."]}